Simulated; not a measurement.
{"formula": "MgFeRh2C", "space_group": "P4/mmm", "property": "optical response and colour of a metal", "method": {"name": "r²SCAN", "program": "dft", "known_error": "In our tests on 21 metals, its reflectance near 633 nm missed the measured one by 4 percentage points in the median, but by 19 to 28 in copper, TiN and AuAl₂, and in an earlier test by 38 in VN."}, "notes": ["The spectrum is that of independent particles, without local fields or spin–orbit coupling. The free electrons' damping isn't calculated, but taken as 0.1 eV. The transitions between bands are smeared by 0.1 eV, and their lifetimes, which would smooth peaks and dips, are left out.", "A reflectance is a flat surface's at normal incidence, and the colour is that of its mirror reflection in daylight. They and ε are means over polarisations. The film is free-standing and has that mean ε, and the sunlight is AM1.5G. The sphere is far smaller than the wavelength, and a value for a range is a mean over photon energy. The dip is the lowest clear local minimum from 390 to 750 nm, and its place is only rough.", "These are the figures of the magnetic order that is given, and can change much with that order. The plasma energy and colour can be far off if the moments are false.", "The lowest plasmon is taken as the first energy at which ε₁ rises through zero with an ε₂ under 2, or under 5 if that zero is sharp. The strongest peak of energy loss can lie far higher. Over 8 eV ε₁ often grazes zero, so the plasmon can be many eV wide, and another zero could have counted. Its energy hasn't been tested against measurement.", "The remaining notes are on the crystal's structure and ground state.", "r²SCAN puts the magnetic metals Cr, Fe and Co too low in energy beside many of their compounds, so one that has been made can seem unstable, most of all where that element is among its competing phases.", "r²SCAN can give a metal moments that are too large, or that the real one lacks, and can choose the wrong order."], "structure": {"cell": {"a": 4.067, "c": 3.847}, "sites": [["Mg", "1a", 0, 0, 0], ["Fe", "1c", 0.5, 0.5, 0], ["Rh", "2e", 0, 0.5, 0.5], ["C", "1d", 0.5, 0.5, 0.5]], "relaxed_in": "r²SCAN", "starting_structure": "a calculated one from the Alexandria database"}, "values": {"unscreened_plasma_energy_of_free_electrons_eV": 2.44, "least_unscreened_plasma_energy_over_polarisations_eV": 2.1, "polarisation_of_plasmon_and_onset": "along c", "lowest_plasmon_eV": 16.15, "interband_onset_eV": null, "reflectance_percent": {"450 nm": 51, "550 nm": 49, "633 nm": 50, "650 nm": 50}, "permittivity_at_633_nm": {"ε1": 4.1, "ε2": 19}, "dip_in_reflectance": {"wavelength_nm": 570, "reflectance_percent": 48}, "interband_ε2": {"0.5 eV": 37, "0.75 eV": 41, "1 eV": 29, "1.25 eV": 32, "1.5 eV": 26, "2 eV": 19, "3 eV": 17, "5 eV": 5.9}, "colour_CIELAB": {"L*": 76, "a*": 1, "b*": -1, "C*": 2}, "sunlight_absorbed_by_an_opaque_piece_percent": 46, "daylight_through_a_10_nm_film_percent": 24, "width_of_hyperbolic_range_eV": 0.0, "absorption_of_a_small_sphere_in_water_um2_per_um3": {"400 to 700 nm": 14, "700 to 1350 nm": 4.8}, "mean_interband_ε2_from_800_to_2500_nm": 34}, "ground_state": {"method": "r²SCAN", "program": "dft", "energy_above_hull_meV_per_atom": 147, "magnetic_order": "antiferromagnetic"}, "notes_on_the_results": {"notes": ["The free electrons' plasma energy is 2.44 eV (2.1 across c and 3.0 along c). The plasmon is given for light polarised along c, where the crystal conducts best. That polarisation's ε₁ first rises through zero at 0.48 eV, but with an ε₂ of 36 that is too damped to count as a plasmon. The lowest zero that is sharp, or has little loss, is the plasmon at 16.15 eV.", "Up to 8 eV, the mean ε₂ of the transitions between bands has a local peak of 42 at 0.8 eV. For light polarised along c, the ε₂ of the transitions between bands is already over 1 at 0.3 eV, the lowest energy that is looked at, so no onset is given. A clear window, in which it stays under 1 just above the plasmon, is looked for only where the plasmon lies under 5 eV.", "At 633 nm, depending on the polarisation, it reflects 52% across c and 45% along c, a contrast of 7 points.", "The absorption of a small sphere of it in water has no strong, clear peak between 0.5 and 5 eV, but rises to 65 μm² per μm³ by 5 eV. The sphere's plasmon needs ε₁ near −3.5 and a small ε₂.", "From 2.81 eV to 3.72 eV, ε₁ is negative for one polarisation and positive for another, and that is the widest of several such stretches. But to count as hyperbolic it has to be larger in size than ε₂ in both, and no such range is 0.05 eV wide. Within that stretch it comes nearest at 2.93 eV, where ε is −3.8 + 21i across c and 2.0 + 12i along c."]}, "run_times": {"this_property": ["r²SCAN single point with independent-particle optics (10 atoms, 648 k-points, 324-point k-mesh for the optics, 138 bands, k·p interpolation between the k-points, spin-polarised): 2.6 min on 4 vCPUs (AMD EPYC)."]}}